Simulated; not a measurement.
{"material": "HfO2 with Ce on 6.25% of the cation sites, as a (111) film at +1% biaxial strain", "series": ["Fluorite oxides with 2 Ce on cation sites, in a cell of 32 formula units, as a (111) film at +1% strain: the host changes", "HfO2 with 2 X on cation sites, in a cell of 32 formula units, as a (111) film at +1% strain: the element X changes", "HfO2 with 2 Ce on cation sites, in a cell of 32 formula units, as a (111) film: the strain changes"], "method": "Plane-wave PAW DFT in our DFT code, with static nuclei, in a neutral periodic cell of 32 formula units, Hf30Ce2O64. Structures were searched with the learned potential PET-MAD, which also proposed the steps, and relaxed on r²SCAN+rVV10's forces at the k-point (¼, ¼, ¼). Values in r²SCAN, PBEsol and LDA are each relaxed again in that functional, on its own lattice, and HSE06's are single points on the r²SCAN+rVV10 structures. Energies, gaps and charges are taken on four k-points that include Γ, after a search for lower electronic states, which also tries spin in the main method, and in the others if the gap is narrow. A gap is between the last filled and the first empty level there, a defect's included. The smooth cutoff is centred at 570 eV, or 510 eV in HSE06. The film is a bulk cell with no surfaces, whose plane is held at this strain from the same composition's stress-free polar phase (positive is tensile). It can stretch and shear out of that plane. The polar phase's long axis is a, its polar and spacer layers alternate along b, and its polar axis is c. Space groups are those of the pure oxides. The starting state was tested for a plateau by relaxing its atoms further, towards 0.001 eV/Å, and then its cell if they moved, and any fall of over 0.5 meV per formula unit was kept. The reversed states and any minimum on a route weren't tested so. The cations are in one fixed quasi-random arrangement. Coordinations are Hoppe's effective ones, with their weighted bond lengths. The dopants' and vacancies' sites aren't searched again in the reversed state, so it can differ in energy. Uniform reversal is a climbing elastic band on which the rows of anions along c are held in step, as is the ions' net shift along a and b. The atoms are otherwise free. A barrier is its top over the starting state. That top wasn't tested for a second unstable direction, so a lower way may lie beside it. The polarisation is half the charge that a reversal moves along c, by Berry phases. Those phases, and the images' and the reversed state's energies, are at (¼, ¼, ¼). The steepest slope is the field along c at which the band's own path would run downhill throughout. Nothing is relaxed in a field, so it only estimates the intrinsic coercive field. Real films switch by nuclei and moving walls, at lower fields. The free path holds no atoms, and its barrier depends on the cell's size. It was searched with PET-MAD, on which its way between the saddles rests. The other methods have only the saddle that is highest in the main one.", "known_errors": ["The checks against measurements give mean differences, for r²SCAN+rVV10 unless another method is named. Our marks were set beforehand. A value's is in brackets, and changes between compositions or stresses have to be within 50% of their size, with 80% going the right way.", "The polarisation by the tetragonal route, against spontaneous ones inferred from Y-doped HfO2 films: 12% off on 3 values (mark 20%). This met our marks.", "That polarisation, against √3 times the remanent one of (111) HfO2 films with Ce, Y or Zr: 2.1 times as large on 5 values (mark 20%); the changes are 46% off; 2 of 2 go the right way. This missed our marks. A remanent value counts only the part of a film that is polar and switches.", "The steepest slope of a uniform reversal's energy against its polarisation, on the route where it's least, against the coercive fields along c of (111) HfO2 films with Ce, Y or Zr: 7.7 times as large on 5 values (mark 50%). This missed our marks. Films switch by nuclei and moving walls.", "Barriers have no measured values. Other dopants weren't checked, nor the effects of vacancies or strain.", "VASP's r²SCAN+rVV10 differs by 4% on 22 barriers (of 74 meV per formula unit on average).", "In undoped crystals, on 24 barriers (of 106 meV per formula unit on average), the differences from the RPA are 5% for r²SCAN+rVV10, 7% for r²SCAN, 5% for PBEsol, 9% for LDA and 12% for HSE06.", "The free path is searched twice, the second time harder, and the lower sound one is kept. ", "Our DFT code warns that the Berry phases' mesh is coarse, but 2×2×4 k-points changed 15 polarisations by 0.3% at most.", "Another quasi-random arrangement of the dopants changed 48 uniform barriers by 11% on average, and 37 meV per formula unit at most."], "starting_state": {"r²SCAN+rVV10": {"a_b_c_A": [5.273, 5.07, 5.092], "angles_deg": [90.6, 90.7, 90.6], "volume_per_cation_site_A3": 34.03, "by_element": {"Ce": {"coordination": 6.7, "bond_A": 2.267, "bader_charge_e": 2.41}, "Hf": {"coordination": 6.7, "bond_A": 2.14, "bader_charge_e": 2.73}, "O": {"coordination": 3.4, "bond_A": 2.145, "bader_charge_e": -1.36}}, "mean_anion_shifts_from_fluorite_A": {"tetragonal_along_a": 0.352, "polar_along_c": 0.271, "antipolar_along_c": 0.275}, "mean_stress_in_the_plane_GPa": 4.0}, "gap_eV": {"r²SCAN+rVV10": 2.34, "HSE06": 3.96}}, "uniform_reversal": {"by the tetragonal structure": {"motion": "The threefold oxygens go back through their fluorite sites, and the same layers end polar.", "barrier_meV_per_formula_unit": {"r²SCAN+rVV10": 67.6, "r²SCAN": 67.0, "PBEsol": 61.4, "LDA": 59.3, "HSE06": 65.2}, "polarisation_uC_per_cm2": {"r²SCAN+rVV10": 49.3, "r²SCAN": 47.1, "PBEsol": 49.5, "LDA": 51.9}, "steepest_slope_as_a_field_there_and_back_MV_per_cm": {"r²SCAN+rVV10": [15.9, 16.0], "r²SCAN": [15.4, 15.6], "PBEsol": [15.1, 15.2], "LDA": [15.0, 15.0]}, "reversed_state's_energy_meV_per_formula_unit": {"r²SCAN+rVV10": 0.5, "r²SCAN": 0.4, "PBEsol": 0.1, "LDA": 0.1}, "r²SCAN+rVV10": {"band": "It began as a straight one by the undistorted tetragonal structure, since a band by way of the relaxed tetragonal minimum was higher.", "polarisation_normal_to_the_film_uC_per_cm2": 28.4, "anions'_mean_travel_against_the_cations_A": 0.542, "effective_charge_of_an_anion_over_that_travel_e": -1.93, "images": {"charge_switched_uC_per_cm2": [0.0, 6.5, 12.8, 19.6, 27.1, 35.0, 50.0, 64.4, 71.8, 79.3, 86.1, 92.3, 98.7], "energy_meV_per_formula_unit": [0.0, 7.8, 27.0, 48.9, 63.6, 67.5, 65.0, 67.1, 63.6, 49.2, 27.5, 8.4, 0.5], "largest_force_left_eV_per_A": 0.04}}, "top": {"r²SCAN+rVV10": {"a_b_c_A": [5.233, 5.087, 5.088], "angles_deg": [90.5, 91.2, 90.9], "volume_per_cation_site_A3": 33.84, "by_element": {"Ce": {"coordination": 7.3, "bond_A": 2.286, "bader_charge_e": 2.42}, "Hf": {"coordination": 6.3, "bond_A": 2.131, "bader_charge_e": 2.74}, "O": {"coordination": 3.2, "bond_A": 2.139, "bader_charge_e": -1.36}}, "mean_anion_shifts_from_fluorite_A": {"tetragonal_along_a": 0.289, "polar_along_c": 0.072, "antipolar_along_c": 0.053}, "mean_stress_in_the_plane_GPa": 2.0}, "gap_eV": {"r²SCAN+rVV10": 2.63, "HSE06": 4.18}}}, "with the layers changing roles": {"motion": "The spacer layers turn polar as the polar ones turn into spacers. Halfway is the Pbcn structure, or the tetragonal one where the antipolar shift vanishes.", "barrier_meV_per_formula_unit": {"r²SCAN+rVV10": 76.9, "r²SCAN": 50.1, "PBEsol": 72.8, "HSE06": 41.2}, "HSE06_along_the_band": {"about": "The r²SCAN+rVV10 top is image 6, where the start is 0. HSE06 was run on each inner image whose r²SCAN+rVV10 energy over the start is positive and exceeds 80% of HSE06's at that top, and its highest counts as its top. Its own path wasn't relaxed.", "energy_by_image_meV_per_formula_unit": {"2": 24.0, "3": 38.1, "4": 41.2, "5": 37.6, "6": 35.3, "7": 37.7, "8": 41.2, "9": 38.1, "10": 24.1}}, "another_way": "In r²SCAN+rVV10 this band keeps an antipolar shift halfway, as the Pbcn structure does. A second band to the same state, begun by the tetragonal structure, has a barrier of 67.5 meV per formula unit. So this route's other values aren't for the lowest way to that state.", "polarisation_uC_per_cm2": {"r²SCAN+rVV10": 49.4, "r²SCAN": 47.2, "PBEsol": 49.6, "LDA": 52.0}, "steepest_slope_as_a_field_there_and_back_MV_per_cm": {"r²SCAN+rVV10": [14.9, 15.1], "r²SCAN": [12.0, 11.8], "PBEsol": [14.6, 14.6]}, "reversed_state's_energy_meV_per_formula_unit": {"r²SCAN+rVV10": 0.0, "r²SCAN": 0.0, "PBEsol": 0.0, "LDA": 0.0}, "no_field": "In LDA the band takes another way, or is too irregular for one.", "antipolar_shift_near_halfway_A": {"r²SCAN+rVV10": 0.3, "r²SCAN": 0.33, "PBEsol": 0.3, "LDA": 0.0}, "r²SCAN+rVV10": {"polarisation_normal_to_the_film_uC_per_cm2": 28.5, "anions'_mean_travel_against_the_cations_A": 0.543, "effective_charge_of_an_anion_over_that_travel_e": -1.93, "images": {"charge_switched_uC_per_cm2": [0.0, 7.7, 16.3, 25.4, 34.2, 42.7, 49.7, 56.3, 64.8, 73.5, 82.6, 91.2, 98.9], "energy_meV_per_formula_unit": [0.0, 11.7, 38.5, 61.8, 74.0, 77.1, 77.2, 77.1, 73.9, 61.8, 38.6, 11.8, 0.0], "largest_force_left_eV_per_A": 0.04}}, "top": {"r²SCAN+rVV10": {"a_b_c_A": [5.499, 5.018, 5.195], "angles_deg": [90.1, 87.2, 88.6], "volume_per_cation_site_A3": 35.78, "by_element": {"Ce": {"coordination": 6.1, "bond_A": 2.241, "bader_charge_e": 2.43}, "Hf": {"coordination": 5.8, "bond_A": 2.089, "bader_charge_e": 2.74}, "O": {"coordination": 2.9, "bond_A": 2.097, "bader_charge_e": -1.36}}, "mean_anion_shifts_from_fluorite_A": {"tetragonal_along_a": 0.476, "polar_along_c": -0.001, "antipolar_along_c": 0.304}, "mean_stress_in_the_plane_GPa": 0.2}, "gap_eV": {"r²SCAN+rVV10": 2.51, "HSE06": 4.18}}}, "across the cation planes": {"motion": "The threefold oxygens go on through a plane of cations, by the Pbcm structure. That moves charge the opposite way to the other two routes.", "barrier_meV_per_formula_unit": {"r²SCAN+rVV10": 172.3, "r²SCAN": 184.4, "PBEsol": 172.9, "LDA": 172.3, "HSE06": 201.0}, "polarisation_uC_per_cm2": {"r²SCAN+rVV10": 70.6, "r²SCAN": 72.2, "PBEsol": 70.6, "LDA": 70.3}, "steepest_slope_as_a_field_there_and_back_MV_per_cm": {"r²SCAN+rVV10": [17.3, 17.5], "r²SCAN": [18.0, 18.1], "PBEsol": [17.9, 18.1], "LDA": [18.9, 19.3]}, "reversed_state's_energy_meV_per_formula_unit": {"PBEsol": -3.0, "LDA": -3.2}, "r²SCAN+rVV10": {"polarisation_normal_to_the_film_uC_per_cm2": 40.7, "anions'_mean_travel_against_the_cations_A": 0.732, "effective_charge_of_an_anion_over_that_travel_e": -2.05, "images": {"charge_switched_uC_per_cm2": [0.0, 7.6, 18.3, 32.7, 50.3, 70.1, 90.6, 108.7, 123.2, 133.8, 141.3], "energy_meV_per_formula_unit": [0.0, 10.2, 42.5, 95.4, 149.1, 171.9, 148.2, 93.4, 39.5, 6.9], "largest_force_left_eV_per_A": 0.05}}, "top": {"r²SCAN+rVV10": {"a_b_c_A": [5.314, 5.011, 5.02], "angles_deg": [92.2, 91.0, 90.8], "volume_per_cation_site_A3": 33.39, "by_element": {"Ce": {"coordination": 6.5, "bond_A": 2.273, "bader_charge_e": 2.4}, "Hf": {"coordination": 6.1, "bond_A": 2.122, "bader_charge_e": 2.72}, "O": {"coordination": 3.0, "bond_A": 2.115, "bader_charge_e": -1.35}}, "mean_anion_shifts_from_fluorite_A": {"tetragonal_along_a": 0.365, "polar_along_c": 0.626, "antipolar_along_c": 0.625}, "mean_stress_in_the_plane_GPa": 4.8}, "gap_eV": {"r²SCAN+rVV10": 2.32, "HSE06": 3.87}}}}, "easiest_uniform_route": {"r²SCAN+rVV10": "with the layers changing roles or by the tetragonal structure (within 2 meV)", "r²SCAN": "with the layers changing roles", "note": "r²SCAN+rVV10 counts the second band with the layers changing roles. The other methods have only the first bands."}, "lowest_free_path_found": {"search": "PET-MAD relaxed 14 paths, towards 3 reversed states. The one that was kept, by its r²SCAN+rVV10 top, began as the route across the cation planes, taken by single rows of oxygen. It has 5 high summits in PET-MAD, of which r²SCAN+rVV10 refined 1. No path began from the second, lower band with the layers changing roles, which might have led to a lower one.", "barrier_meV_per_formula_unit": {"r²SCAN+rVV10": 59.1, "PBEsol": 58.3, "LDA": 57.7}, "PET-MAD": {"deepest_well_on_the_way_under_both_polar_states_meV_per_formula_unit": 4}, "r²SCAN+rVV10": {"barrier_eV_per_cell": 1.89, "barrier_over_the_lowest_uniform_one": 0.88, "rows_of_oxygen_at_the_top": {"under a fifth of the way": 0, "on their way": 4, "over four fifths of the way": 4}}, "top": {"r²SCAN+rVV10": {"a_b_c_A": [5.283, 5.044, 5.085], "angles_deg": [91.0, 90.7, 90.8], "volume_per_cation_site_A3": 33.86, "by_element": {"Ce": {"coordination": 6.6, "bond_A": 2.275, "bader_charge_e": 2.41}, "Hf": {"coordination": 6.7, "bond_A": 2.14, "bader_charge_e": 2.73}, "O": {"coordination": 3.3, "bond_A": 2.142, "bader_charge_e": -1.35}}, "mean_anion_shifts_from_fluorite_A": {"tetragonal_along_a": 0.311, "polar_along_c": 0.814, "antipolar_along_c": 0.81}, "mean_stress_in_the_plane_GPa": 5.1}, "gap_eV": {"r²SCAN+rVV10": 2.1, "HSE06": 3.67}}}, "changes": {"from": "HfO2 with Ce on 6.25% of the cation sites, as a (111) film at 0% biaxial strain", "the barrier to uniform reversal by the tetragonal structure, in meV per formula unit": {"r²SCAN+rVV10": -5.6, "r²SCAN": -5.6, "PBEsol": -5.1, "LDA": -5.3, "HSE06": -3.8, "methods_agree_on_the_sign": "yes"}, "the barrier to uniform reversal with the layers changing roles, in meV per formula unit": {"r²SCAN+rVV10": -9.1, "r²SCAN": -11.3, "PBEsol": -6.9, "HSE06": -10.2, "methods_agree_on_the_sign": "yes among these, but there is no value in LDA", "note": "The other case's record lists a doubt on this."}, "the barrier to uniform reversal across the cation planes, in meV per formula unit": {"r²SCAN+rVV10": 5.1, "r²SCAN": 4.7, "PBEsol": 4.3, "LDA": 6.9, "HSE06": 5.6, "methods_agree_on_the_sign": "yes"}, "the barrier on the lowest free path found, in meV per formula unit": {"r²SCAN+rVV10": 3.4, "PBEsol": 2.9, "LDA": 3.2, "methods_agree_on_the_sign": "yes"}, "the polarisation that reverses by the tetragonal structure, in μC/cm²": {"r²SCAN+rVV10": -2.4, "r²SCAN": -2.5, "PBEsol": -2.3, "LDA": -2.1, "methods_agree_on_the_sign": "yes"}, "the polarisation that reverses across the cation planes, in μC/cm²": {"r²SCAN+rVV10": 1.4, "r²SCAN": 1.5, "PBEsol": 1.3, "LDA": 1.2, "methods_agree_on_the_sign": "yes"}}, "r²SCAN+rVV10_structure_at_the_top_by_the_tetragonal_structure": {"cell_A": [[10.465, -0.021, -0.072], [-0.143, 10.172, -0.072], [-0.143, -0.021, 10.175]], "fractional_positions": {"Ce": "0.0003 0.9997 0.0183; 0.2495 0.4981 0.2654", "Hf": "0.0024 0.0006 0.5153; 0.9974 0.2506 0.2710; 0.9946 0.2502 0.7658; 0.0009 0.5023 0.0149; 0.0017 0.5008 0.5174; 0.9961 0.7457 0.2662; 0.9997 0.7468 0.7641; 0.2504 0.9959 0.2667; 0.2456 0.9987 0.7625; 0.2534 0.2433 0.0093; 0.2530 0.2416 0.5132; 0.2461 0.4956 0.7644; 0.2561 0.7443 0.0106; 0.2526 0.7480 0.5171; 0.5043 0.0061 0.0115; 0.5066 0.0075 0.5132; 0.4971 0.2514 0.2624; 0.4962 0.2523 0.7628; 0.5039 0.5029 0.0119; 0.5068 0.5090 0.5125; 0.4983 0.7566 0.2649; 0.4956 0.7528 0.7653; 0.7425 0.0032 0.2588; 0.7433 0.9978 0.7590; 0.7537 0.2506 0.0103; 0.7553 0.2463 0.5090; 0.7428 0.5011 0.2599; 0.7424 0.5006 0.7590; 0.7530 0.7441 0.0077; 0.7575 0.7469 0.5069", "O": "0.1551 0.1317 0.1453; 0.0995 0.1258 0.3910; 0.1515 0.1263 0.6389; 0.1079 0.1337 0.8847; 0.0894 0.3780 0.1494; 0.1462 0.3743 0.4094; 0.0886 0.3861 0.6582; 0.1580 0.3846 0.9060; 0.1431 0.6336 0.1346; 0.1010 0.6306 0.3956; 0.1524 0.6285 0.6420; 0.0987 0.6258 0.8885; 0.0991 0.8805 0.1645; 0.1606 0.8855 0.4097; 0.0920 0.8818 0.6526; 0.1563 0.8756 0.8966; 0.4018 0.1155 0.1416; 0.3533 0.1282 0.3883; 0.4006 0.1187 0.6393; 0.3531 0.1197 0.8895; 0.3535 0.3610 0.1410; 0.4055 0.3741 0.3976; 0.3389 0.3628 0.6503; 0.4052 0.3707 0.8938; 0.4034 0.6243 0.1356; 0.3615 0.6353 0.3953; 0.4025 0.6179 0.6423; 0.3510 0.6211 0.8886; 0.3429 0.8634 0.1514; 0.4069 0.8803 0.3947; 0.3432 0.8652 0.6535; 0.4049 0.8680 0.9013; 0.6483 0.1351 0.1401; 0.6027 0.1305 0.3891; 0.6515 0.1328 0.6400; 0.5999 0.1328 0.8903; 0.5939 0.3863 0.1495; 0.6554 0.3820 0.3988; 0.5892 0.3871 0.6503; 0.6551 0.3842 0.8985; 0.6503 0.6335 0.1406; 0.6048 0.6312 0.3887; 0.6524 0.6337 0.6391; 0.6003 0.6315 0.8903; 0.5922 0.8885 0.1499; 0.6573 0.8816 0.3974; 0.5900 0.8866 0.6506; 0.6538 0.8832 0.8989; 0.8910 0.1307 0.1458; 0.8507 0.1152 0.3924; 0.9016 0.1246 0.6377; 0.8474 0.1216 0.8859; 0.8426 0.3755 0.1473; 0.9030 0.3641 0.4026; 0.8409 0.3707 0.6491; 0.9064 0.3620 0.9027; 0.8978 0.6245 0.1381; 0.8535 0.6162 0.3893; 0.9002 0.6235 0.6385; 0.8493 0.6118 0.8919; 0.8424 0.8701 0.1485; 0.9088 0.8616 0.4010; 0.8423 0.8737 0.6431; 0.8962 0.8568 0.8915"}}, "notes_on_the_results": {"doubts": ["In LDA the band with the layers changing roles settled on another way than in r²SCAN+rVV10, so its top (59.2 meV per formula unit) isn't counted as this route's barrier."]}, "run_times": ["tighter r²SCAN+rVV10 relaxations of the phases in our DFT code, 8 runs (96 atoms): 58 to 273 s each on 8 vCPUs (AMD EPYC, Intel Xeon).", "one route's r²SCAN+rVV10 relaxations and elastic bands in our DFT code, with starts and steps from PET-MAD, 5 runs (96 atoms): 828 to 2,005 s each on 8 vCPUs (AMD EPYC, Intel Xeon).", "a search for paths with PET-MAD, and its r²SCAN+rVV10 saddles in our DFT code, 2 runs (96 atoms): 1,514 to 1,852 s each on 16 vCPUs (AMD EPYC, Intel Xeon).", "r²SCAN+rVV10 single points in our DFT code, with a search for lower electronic states and Bader charges (96 atoms): 1,794 s on 8 vCPUs (AMD EPYC).", "the phases, bands and saddle relaxed again in r²SCAN, in our DFT code, with steps from PET-MAD, 2 runs (96 atoms): 89 to 3,948 s each on 8 vCPUs (AMD EPYC, Intel Xeon).", "tighter r²SCAN relaxations of the phases in our DFT code, 2 runs (96 atoms): 58 to 744 s each on 8 vCPUs (AMD EPYC, Intel Xeon).", "r²SCAN single points in our DFT code, with a search for lower electronic states (96 atoms): 1,136 s on 8 vCPUs (Intel Xeon).", "the phases, bands and saddle relaxed again in PBEsol, in our DFT code, with steps from PET-MAD, 2 runs (96 atoms): 75 to 4,106 s each on 8 vCPUs (AMD EPYC, Intel Xeon).", "tighter PBEsol relaxations of the phases in our DFT code, 2 runs (96 atoms): 44 to 440 s each on 8 vCPUs (AMD EPYC, Intel Xeon).", "PBEsol single points in our DFT code, with a search for lower electronic states (96 atoms): 591 s on 8 vCPUs (AMD EPYC).", "the phases, bands and saddle relaxed again in LDA, in our DFT code, with steps from PET-MAD, 2 runs (96 atoms): 84 to 3,093 s each on 8 vCPUs (AMD EPYC, Intel Xeon).", "tighter LDA relaxations of the phases in our DFT code, 2 runs (96 atoms): 36 to 528 s each on 8 vCPUs (AMD EPYC, Intel Xeon).", "LDA single points in our DFT code, with a search for lower electronic states (96 atoms): 515 s on 8 vCPUs (AMD EPYC).", "HSE06 single points in our DFT code, with a search for lower electronic states (96 atoms): 4,598 s on 16 vCPUs (AMD EPYC).", "HSE06 single points in our DFT code, with a search for lower electronic states, 2 runs (96 atoms): 125 to 135 s each on one H100.", "r²SCAN+rVV10 single points in our DFT code, with a search for lower electronic states and Berry phases (96 atoms): 7,666 s on 8 vCPUs (Intel Xeon).", "r²SCAN single points in our DFT code, with a search for lower electronic states and Berry phases (96 atoms): 2,871 s on 8 vCPUs (Intel Xeon).", "PBEsol single points in our DFT code, with a search for lower electronic states and Berry phases (96 atoms): 1,730 s on 8 vCPUs (Intel Xeon).", "LDA single points in our DFT code, with a search for lower electronic states and Berry phases (96 atoms): 1,172 s on 8 vCPUs (AMD EPYC).", "r²SCAN+rVV10 single points in our DFT code, with a search for lower electronic states (96 atoms): 230 s on 8 vCPUs (Intel Xeon)."]}